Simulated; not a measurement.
{"formula": "CoSb2O6", "space_group": "P4_2/mnm", "property": "sound speeds, the Debye temperature, and rough estimates of the thermal conductivity", "method": {"name": "Christoffel's equation for sound, starting from the crystal as relaxed in PBE", "program": "dft", "run_in": "PBE", "by_quantity": ["Debye temperature, longitudinal speed of sound, transverse speed of sound: PBE, from the elastic constants"], "in_general": "The elastic constants, from strained cells in the ground state's own method, give the speeds and the Debye temperature. Cahill's model gives the conductivity of a glass, and Slack's formula a rough one for the crystal, with no scattering calculated and the anharmonicity guessed from Poisson's ratio. In our test on 51 measured crystals, with r²SCAN's elastic constants, Slack's was typically off by a factor of 2.6, either way. The ground state's own program gives the stresses. Our own scripts fit the elastic constants to them, and apply the published formulas.", "caveats": ["The ground state's runs didn't search the filling of the open d or f shell, so a state of lower energy, perhaps with a gap, may have been missed."]}, "structure": {"cell": {"a": 4.724, "c": 9.466}, "sites": [["Co", "2a", 0, 0, 0], ["Sb", "4e", 0, 0, 0.3324], ["O", "4f", 0.3068, 0.3068, 0], ["O", "8j", 0.3044, 0.3044, 0.3303]], "relaxed_in": "PBE", "starting_structure": "a measured one from the Crystallography Open Database"}, "values": {"longitudinal_sound_speed_of_a_polycrystal_in_km/s": 6.64, "shear_sound_speed_of_a_polycrystal_in_km/s": 3.64, "Debye_mean_of_the_sound_speeds_in_km/s": 3.98, "highest_sound_speed_in_any_direction_in_km/s": 7.48, "lowest_sound_speed_in_any_direction_in_km/s": 2.53, "acoustic_impedance_of_a_polycrystal_in_MRayl": 41.6, "Debye_temperature_from_the_elastic_constants_in_K": 522, "least_lattice_thermal_conductivity_at_300_K_by_Cahill's_model_in_W/(m_K)": 1.23, "lattice_thermal_conductivity_at_300_K_by_Slack's_formula_in_W/(m_K)": null}, "notes_on_the_results": {"notes": ["Sound, from the elastic constants by the DFT code's PBE: in a polycrystal 6.64 km/s lengthwise and 3.64 in shear, from a bulk modulus of 165 GPa, a shear modulus of 83.1 GPa and a density of 6.26 g/cm³. Its acoustic impedance is 41.6 MRayl.", "The three waves' speeds in km/s are 5.83, 5.01 and 3.60 along a; 7.48, 3.60 and 3.60 along c. Over all directions they range from 2.53 to 7.48.", "Debye temperature: 522 K, from a mean speed of 3.98 km/s, which is over the single crystal's directions and weights the slowest waves most.", "Cahill's model gives 1.23 W/(m K) at 300 K for the conductivity that its lattice would have as a glass, which is roughly the least that it could have.", "In PBE it is a metal, whose electrons carry and scatter heat, so Slack's estimate is left out."]}, "run_times": {"this_calculation": ["PBE relaxation in a fixed cell for the elastic constants, 7 runs (36 atoms, 432 k-points, spin-polarised): from 8.1 min (5 steps) to 88 min (6 steps) on 16 vCPUs, summing to 6.4 h."]}}